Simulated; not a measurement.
{"formula": "Nb5Te4", "space_group": "I4/m", "property": "electric field gradients and quadrupole couplings", "method": {"name": "r²SCAN", "program": "dft", "known_error": "In our tests on 74 crystals, 83 quadrupole couplings of various elements lay typically 10% from the measured ones, and within 25% four times in five, though small ones can be far off."}, "notes": ["The gradients are for atoms at rest. Vzz is the tensor's principal value of largest size. A coupling is the size of eQVzz/h, for the isotope's tabulated quadrupole moment Q (Stone, IAEA, INDC(NDS)-0833, 2021). A site's number counts its element's sites in the structure's order.", "Spin–orbit coupling is left out, which can move the gradients at and beside Te. In our tests it moved some heavy elements' by next to nothing, and Bi's in Bi₂Se₃ by over half.", "The remaining notes are on the crystal's structure and ground state.", "A real form can lie above another if it is made at high pressure or temperature. DFT can also misrank two forms, as r²SCAN puts rutile above anatase, and hcp Co above bcc."], "caution": "Some of these results are doubtful; see the notes after them.", "values": {"sites": {"Nb1": {"Vzz_1e21_V_per_m2": -9.35, "asymmetry": 0.0, "Vzz_axis": "along c", "isotope": "93Nb", "quadrupole_coupling_size_MHz": 72.3, "highest_NQR_line_MHz": 12.1}, "Nb2": {"Vzz_1e21_V_per_m2": -4.49, "asymmetry": 0.84, "Vzz_axis": "at right angles to c (towards a neighbouring Te)", "isotope": "93Nb", "quadrupole_coupling_size_MHz": 34.8, "highest_NQR_line_MHz": 5.45}, "Te": {"Vzz_1e21_V_per_m2": 8.46, "asymmetry": 0.41}}}, "structure": {"cell": {"a": 10.377, "c": 3.709}, "sites": [["Nb", "2a", 0, 0, 0], ["Nb", "8h", 0.3131, 0.382, 0], ["Te", "8h", 0.0624, 0.2844, 0]], "relaxed_in": "r²SCAN", "starting_structure": "a measured one from the Crystallography Open Database"}, "ground_state": {"method": "r²SCAN", "program": "dft", "energy_above_hull_meV_per_atom": 17, "magnetic_order": "none"}, "notes_on_the_results": {"notes": ["By Löwdin's projections, Nb1's d orbitals hold 4.36 electrons, and dxy + dx²−y² − (dxz + dyz)/2 − dz² is −0.11, with z along the axis of Vzz; Nb2's d orbitals hold 4.55 electrons, and dxy + dx²−y² − (dxz + dyz)/2 − dz² is −0.09, with z along the axis of Vzz. These counts move charge from anions to cations, so they compare only between sites with like neighbours, and to about 0.03 electron. A positive imbalance makes Vzz more positive, but uneven p orbitals, which aren't counted, often outweigh it.", "At Te, a coarser mesh of k-points may change the gradient by up to a quarter, or by 0.04 × 10²¹ V/m² where it is small.", "Where the asymmetry is near 1, Vzz's sign and axis say little.", "The remaining notes are on the crystal's structure and ground state.", "The crystal lies 17 meV per atom above another structure of this formula, one from the Materials Project in space group I4/m too, with much the same sites but 8% larger in volume."]}, "run_times": {"this_property": ["r²SCAN single point with electric field gradients, 2 runs (9 atoms): 11 s (1,029 k-points) and 21 s (2,187 k-points) on 16 vCPUs (Intel Xeon).", "r²SCAN single point (9 atoms, 648 k-points): 12 s on 16 vCPUs (Intel Xeon).", "Together these used 12 vCPU-minutes."]}}